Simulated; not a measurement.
{"formula": "Rb2HgO2", "space_group": "I4/mmm", "property": "infrared spectrum", "method": {"name": "r²SCAN, from the harmonic vibrations at Γ and the Born charges", "program": "dft", "known_error": "In our tests of r²SCAN on 200 measured infrared and Raman lines of 41 crystals, half of the frequencies were within 1.6% and nine in ten within 7%, soft ones worst, but no intensity was compared with a measurement."}, "notes": ["By symmetry, the optical modes are 2A1g + 2Eg, seen in Raman spectra alone; and 2A2u + 2Eu, seen in infrared spectra alone.", "Only a few kinds of bond are examined in naming a mode's motion, so it may also stretch others.", "The lines are at their harmonic, transverse frequencies. Stability away from Γ wasn't calculated. Intensities are areas, averaged over directions and for a mole of the formula as it's written. A relative one has the largest as 100, and is null where symmetry forbids the line. Brackets give the direction of the field that is absorbed. Only the main shares of the kinetic energy are given.", "The values leave out spin–orbit coupling.", "The remaining notes are on the crystal's structure and ground state.", "The gap in r²SCAN is typically 20 to 30% too narrow, by our tests."], "structure": {"cell": {"a": 4.135, "c": 14.246}, "sites": [["Rb", "4e", 0, 0, 0.3328], ["Hg", "2a", 0, 0, 0], ["O", "4e", 0, 0, 0.1381]], "relaxed_in": "r²SCAN", "starting_structure": "a measured one from the Crystallography Open Database"}, "values": {"infrared_active_lines": 4, "strongest_line_cm-1": 616, "its_intensity_km_per_mol": 775, "total_intensity_km_per_mol": 1263, "highest_polar_longitudinal_frequency_cm-1": 689, "lines": [{"frequency_cm-1": 59, "symmetry": "Eg", "relative_intensity": null, "raman_active": true, "kinetic_energy": "Rb 81%, O 19%"}, {"frequency_cm-1": 75, "symmetry": "Eu (⊥ c)", "relative_intensity": 6, "raman_active": false, "kinetic_energy": "Rb 55%, Hg 44%"}, {"frequency_cm-1": 101, "symmetry": "A1g", "relative_intensity": null, "raman_active": true, "kinetic_energy": "Rb 100%"}, {"frequency_cm-1": 105, "symmetry": "A2u (∥ c)", "relative_intensity": 8, "raman_active": false, "kinetic_energy": "Rb 58%, Hg 37%"}, {"frequency_cm-1": 143, "symmetry": "Eg", "relative_intensity": null, "raman_active": true, "kinetic_energy": "O 81%, Rb 19%", "motion": "turns HgO₂ groups"}, {"frequency_cm-1": 220, "symmetry": "Eu (⊥ c)", "relative_intensity": 48, "raman_active": false, "kinetic_energy": "O 92%", "motion": "bends HgO₂ groups"}, {"frequency_cm-1": 616, "symmetry": "A1g", "relative_intensity": null, "raman_active": true, "kinetic_energy": "O 100%", "motion": "stretches Hg–O symmetrically"}, {"frequency_cm-1": 616, "symmetry": "A2u (∥ c)", "relative_intensity": 100, "raman_active": false, "kinetic_energy": "O 87%", "motion": "stretches Hg–O antisymmetrically"}]}, "ground_state": {"method": "r²SCAN", "program": "dft", "energy_above_hull_meV_per_atom": 0, "magnetic_order": "none"}, "notes_on_the_results": {"notes": ["The Born charges, as means over directions and each element's atoms, are 1.24 for Rb, 0.80 for Hg and −1.65 for O. A line's dipole needn't follow from the mean Born charges, since their principal values run from −0.02 to 2.44 for Hg and from −2.51 to −1.21 for O."]}, "run_times": {"this_property": ["r²SCAN DFPT Γ-point phonons, permittivity and Born charges with their ground state (5 atoms, 147 k-points, further k-points of its own for the field's response): 28 s on 4 vCPUs (AMD EPYC)."]}}